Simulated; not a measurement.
{"formula": "Al2SiTe", "space_group": "I-42d", "property": "Raman spectrum", "method": {"name": "harmonic modes at Γ, from force constants by displacements in r²SCAN+rVV10, and Born charges and Raman tensors by perturbation theory in r²SCAN, with Placzek's formula for a powder's areas at 532 nm and 300 K, off resonance", "program": "The DFT code, with our own scripts for the modes, their symmetries and their areas", "known_error": "In our tests on 40 insulators, half of 110 measured Raman lines were met within 1.4%, and nine in ten within 7%; the line of largest area was the one that is measured strongest in 8 of 10 crystals (whose spectra we took from memory), and no efficiency was set against a measured one."}, "notes": ["Strongest means of largest area. Widths aren't calculated, and a narrow line may stand taller.", "Only a few kinds of bond are examined in naming a mode's motion, so it may also stretch others.", "The values leave out spin–orbit coupling.", "The remaining notes are on the crystal's structure and ground state.", "The gap in r²SCAN+rVV10 is typically 20 to 30% too narrow, by our tests.", "With spin–orbit coupling a gap in r²SCAN+rVV10 is usually too narrow, so it needn't be nearer the real one than the gap without."], "caution": "Some of these results are doubtful; see the notes after them.", "values": {"lines_allowed_by_symmetry": 13, "strongest_line_cm-1": 296, "strongest_line_percent_of_area": 30, "strongest_line_efficiency_1e-9_per_cm_per_sr": 710, "total_efficiency_1e-9_per_cm_per_sr": 2400, "lines": [{"frequency_cm-1": 79, "symmetry": "E", "area_percent_of_strongest": 7, "kinetic_energy_and_motion": "Te 73%, Al 23%"}, {"frequency_cm-1": 106, "symmetry": "B1", "area_percent_of_strongest": 13, "kinetic_energy_and_motion": "Te 86%"}, {"frequency_cm-1": 134, "symmetry": "B2", "area_percent_of_strongest": 24, "kinetic_energy_and_motion": "Al 37%, Si 37%, Te 26%"}, {"frequency_cm-1": 135, "symmetry": "E", "area_percent_of_strongest": 68, "kinetic_energy_and_motion": "Al 47%, Si 41%"}, {"frequency_cm-1": 187, "symmetry": "E", "area_percent_of_strongest": 12, "kinetic_energy_and_motion": "Al 42%, Te 30%, Si 28%"}, {"frequency_cm-1": 211, "symmetry": "B1", "area_percent_of_strongest": 11, "kinetic_energy_and_motion": "Al 64%, Si 22%"}, {"frequency_cm-1": 226, "symmetry": "E", "area_percent_of_strongest": 1, "kinetic_energy_and_motion": "Al 75%, Te 24%"}, {"frequency_cm-1": 239, "symmetry": "B2", "area_percent_of_strongest": 2, "kinetic_energy_and_motion": "Al 87%"}, {"frequency_cm-1": 296, "symmetry": "A1", "area_percent_of_strongest": 100, "kinetic_energy_and_motion": "Al 100%"}, {"frequency_cm-1": 372, "symmetry": "E", "area_percent_of_strongest": 31, "kinetic_energy_and_motion": "Si 63%, Al 36%; stretches Al–Si"}, {"frequency_cm-1": 394, "symmetry": "B1", "area_percent_of_strongest": 5, "kinetic_energy_and_motion": "Si 75%, Al 25%; stretches Al–Si"}, {"frequency_cm-1": 450, "symmetry": "E", "area_percent_of_strongest": 43, "kinetic_energy_and_motion": "Al 51%, Si 49%; stretches Al–Si"}, {"frequency_cm-1": 473, "symmetry": "B2", "area_percent_of_strongest": 19, "kinetic_energy_and_motion": "Al 50%, Si 50%; stretches Al–Si"}], "optical_modes_by_where_symmetry_allows_them": {"Raman": "A1 + 3B1", "Raman and infrared": "3B2 + 6E", "neither Raman nor infrared": "2A2"}, "mean_electronic_permittivity": 9.69}, "structure": {"cell": {"a": 5.941, "c": 11.883}, "sites": [["Al", "8d", 0.2047, 0.25, 0.125], ["Si", "4a", 0, 0, 0], ["Te", "4b", 0, 0, 0.5]], "relaxed_in": "r²SCAN+rVV10", "starting_structure": "a calculated one from the Alexandria database"}, "ground_state": {"method": "r²SCAN+rVV10", "program": "dft", "energy_above_hull_meV_per_atom": 41, "magnetic_order": "none"}, "notes_on_the_results": {"notes": ["The line at 135 cm⁻¹ is 68% as strong as the strongest, so the calculation's error could make them change places.", "In the vibration at 296 cm⁻¹, with the largest move of an atom taken as 0.1 Å, the first-order changes of length include +0.05 Å for Al–Si (2.43 Å long) and −0.06 Å for Al–Te (2.74 Å long).", "With a least direct gap of only 1.23 eV in r²SCAN+rVV10, the Raman strengths are rough, and in our test a gap of 1.2 eV gave ZnO the wrong strongest line. They grow fast as a gap narrows, so any error in the gap shows in them, and a laser of 2.33 eV that is near the real gap, or above it, gives other strengths, by resonance.", "Polar modes are given at their transverse frequencies, with only the Raman area that is scattered within about 15 cm⁻¹ of those. Their longitudinal and oblique waves scatter at other frequencies, up to 489 cm⁻¹, and are left out of the lines, the total and the shares.", "A separate calculation of its harmonic spectrum, by frozen waves, found no imaginary mode at its own wavevectors."]}, "run_times": {"this_property": ["r²SCAN+rVV10 finite-difference Γ-point phonons with their ground state (8 atoms, 147 k-points): 76 s on 4 vCPUs (Intel Xeon 6975P-C).", "r²SCAN DFPT permittivity and Born charges with their ground state (8 atoms, 147 k-points, 8×8×8 k-mesh for the density and further k-points of its own for the field's response): 3.1 min on 4 vCPUs (AMD EPYC 7R32).", "r²SCAN DFPT Raman tensors and χ⁽²⁾ with their ground state (8 atoms, 4×4×4 k-mesh, 9×9×9 k-mesh for the density and further k-points of its own for the field's response): 90 s on 16 vCPUs (AMD EPYC).", "Together these used 42 vCPU-minutes."]}}